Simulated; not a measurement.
{"formula": "CuAl5Se8", "space_group": "F-43m", "property": "refractive index and optical absorption", "method": {"name": "r²SCAN by independent particles, moved to HSE06's gap, without excitons, local fields, phonons or spin–orbit coupling", "program": "dft", "known_error": "In our tests on 54 crystals with direct gaps over 1.2 eV, it missed the refractive index measured below the gap by 3% on average, while Abbe numbers were about a quarter too high, and absorption near the edge was often only half the measured."}, "notes": ["The onsets share the error of HSE06's gap. In our tests on 80 compounds of Cu or Ag, HSE06 missed the measured gap by 0.35 eV on average, and was usually too narrow.", "The remaining notes are on the crystal's structure and ground state.", "r²SCAN puts Cu's and Ag's filled d levels too high, so such a compound's gap is typically 0.6 to 1.1 eV too narrow, and can close."], "caution": "Some of these results are doubtful; see the notes after them.", "values": {"refractive_index_at_long_wavelengths": 2.67, "electronic_permittivity": 7.15, "refractive_index_at_589_nm": 2.88, "abbe_number": null, "onset_of_direct_absorption_at_1_per_μm_eV": 1.89, "onset_above_band_gap_eV": 0.26, "onset_of_direct_absorption_at_10_per_μm_eV": 3.62, "direct_absorption_at_589_nm_per_μm": 2.8, "efficiency_of_an_ideal_solar_cell_0.5_μm_thick_by_direct_absorption_percent": 22.5}, "structure": {"cell": {"a": 10.544}, "sites": [["Cu", "4a", 0, 0, 0], ["Al", "4c", 0.25, 0.25, 0.25], ["Al", "16e", 0.632, 0.632, 0.632], ["Se", "16e", 0.3834, 0.3834, 0.3834], ["Se", "16e", 0.8688, 0.8688, 0.8688]], "relaxed_in": "r²SCAN", "starting_structure": "a calculated one from the Materials Project"}, "ground_state": {"method": "r²SCAN", "program": "dft", "energy_above_hull_meV_per_atom": 30, "magnetic_order": "none"}, "notes_on_the_results": {"notes": ["Every transition is moved up by 0.47 eV, which makes the least direct gap 1.67 eV, as in HSE06. The band gap in HSE06 is 1.63 eV, and without phonons nothing is absorbed between the two.", "The transition across r²SCAN's least direct gap, at Γ, is allowed: its Kane energy 2|p|²/m is 1.15 eV, as a mean over polarisations. That is summed over the 3 transitions within about 0.03 eV of the lowest.", "Up to 9 eV, the mean ε₂, smoothed by 0.1 eV, has a peak of 13 at 6.4 eV.", "Light of 589 nm lies above the direct gap, so the index there is the real part of a complex one, which we haven't tested and which can change fast with the wavelength. The index doesn't rise from 656 nm to 486, where it is 2.89 and 2.89, so it has no Abbe number.", "Sunlight (AM1.5G) offers 24.7 mA/cm² above the band gap of 1.63 eV, of which a film 500 nm thick on a mirror, with no reflection at its front, absorbs 18.5. With only the radiative loss of a perfect absorber with that gap, a film's efficiency would be 22.5%.", "The remaining notes are on the crystal's structure and ground state.", "The crystal lies 30 meV per atom above another structure of this formula, one built by analogy with a form of CuIn₅Te₈, in space group C2."]}, "run_times": {"this_property": ["HSE06 single point with band energies (14 atoms, 4×4×4 k-mesh, bands at 1 k-point): 26 s on 16 vCPUs (AMD EPYC).", "r²SCAN single point with independent-particle optics (14 atoms, 4×4×4 k-mesh, 137 bands, k·p interpolation between the k-points): 26 s on 4 vCPUs (AMD EPYC).", "r²SCAN single point with independent-particle optics (14 atoms, 4×4×4 k-mesh, 1 k-point for the optics, 21 empty bands): 13 s on 4 vCPUs (AMD EPYC).", "Together these used 9.5 vCPU-minutes."]}}